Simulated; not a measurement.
{"material": "amorphous SiO₂/largely crystalline HfO₂ with an oxide layer of 50% Lu and 50% V", "family": "dipole layers between amorphous silica and largely crystalline hafnia", "design": {"dopant": "V", "codopant": "Lu", "share": 50}, "added_cations_1e14_per_cm2": {"Lu": 3.63, "V": 3.63}, "method": "Learned potentials made this structure. NEP89 quenched the two films, and PET-MAD relaxed them, and then, with every mass set to 25 u, melted the middle of the stack at 5000 K, held it at 3200 K for 4.5 ps, cooled it to 1400 K in 9 ps and then to 100 K, and relaxed it. r²SCAN at 500 eV (PAW, Γ point, dipole correction) then relaxed it for up to 12 steps, towards 0.12 eV/Å. Atoms tagged 0 stayed where the potentials put them, and those tagged 2 moved as one body. The undoped stacks' and crystalline oxides' values were calculated beforehand in the DFT code, with the same PAW files. A threshold shift is the vacuum step of a blank, which is the same stack with a layer of HfO₂, less this stack's.", "check_against_measurements": "This method missed its check: for six elements, differences between mean shifts were 0.32 V off, where 0.25 was allowed and predicting no change gives 0.44. That supports a large change's direction, and not its size. The other quantities are unchecked. No measured shift was compared for Lu. No measured shift was compared for V.", "limits": "There is no silicon channel, gate metal or fixed charge, and the layer was put at the interface by hand. The potentials have no explicit long-range electrostatics. PET-MAD's energies favour large dipoles more than r²SCAN's do, so it probably exaggerates differences between layers. The slab's free faces can set its gap. The melt's height is fixed by an assumed volume for each oxide, which the added thickness mostly repeats.", "note": "This is one small glass. Its step scatters from glass to glass by 0.6 to 1.2 V, depending on the layer, so only the mean of many is a prediction. A state's shares are as the DFT code divides it among the atoms, and another division would give other shares.", "zero_of_the_shifts": "The blank only adds HfO₂ to HfO₂, which should shift nothing, yet its vacuum step lies 0.26 ± 0.05 V from that of the stack with no layer, for an unknown cause. So the zero of these shifts is unsure by about that much, and those from the blank were mostly more negative than the measured ones. This layer's mean shift is negative from the blank and positive from the stack with no layer, so the calculation doesn't show which way it moves a threshold.", "threshold_shift_of_all_cells_V": {"mean": -0.132, "standard_error": 0.076, "cells": 128, "mean_from_the_stack_with_no_layer": 0.132}, "r2SCAN": {"vacuum_step_hafnia_less_silica_eV": -1.528, "slab_gap_eV": 2.13, "highest_filled_state_shares": {"O": 0.93, "Si": 0.01, "Hf": 0.03, "Lu": 0.03, "V": 0.0}, "lowest_empty_state_shares": {"O": 0.23, "Si": 0.0, "Hf": 0.02, "Lu": 0.02, "V": 0.73}, "threshold_shift_V": 0.98, "largest_force_left_eV_per_angstrom": 0.082, "dopants": {"Lu": {"effective_coordination_number": 5.74, "oxygen_bond_angstrom": 2.248, "share_of_its_oxygens_on_Si": 0.1, "share_of_its_oxygens_on_Hf": 0.86}, "V": {"effective_coordination_number": 3.96, "oxygen_bond_angstrom": 1.746, "share_of_its_oxygens_on_Si": 0.17, "share_of_its_oxygens_on_Hf": 0.72}}, "Si_O_Si_bridges": 44, "oxygens_on_one_Si": 8, "O_O_bonds": 0}, "structure_from_the_learned_potentials": {"cell_angstrom": [10.5, 10.5, 30.0], "elements": "O O Si Si O O O O O Si O O O Si Si Si O O Si O Si O O Si O Si O Si O O O O O O O Si Si O Si O Si Si Si O O O Si Si O Si O O O O Si O O Si O O O O O O Si O O O O O Si O Hf O O O O Hf Hf Hf O O O O O Hf O Hf O Hf O O O O Hf Hf O O Hf O O O Hf Hf Hf O O O O Hf O O Hf O O Hf Hf O O O O O O O O Hf O Hf O O O O Hf O O O Hf Hf O Hf O O Hf O Lu O O O O Lu O O O O O O V V O V V O O O O Lu Lu O", "tags": "010111000101001111101011001110110110000000100001010000011011101101010011221212221111212121112222121211121222112221121122122111121112122122211212111111111111111111111111", "positions_angstrom": [[4.548, 9.423, 6.529], [9.882, 3.5, 9.562], [1.286, 8.733, 9.138], [0.693, 2.632, 9.952], [3.742, 1.242, 13.848], [3.443, 1.033, 10.982], [8.358, 1.677, 8.699], [8.595, 7.397, 7.992], [8.01, 4.345, 7.804], [4.873, 6.331, 10.442], [7.079, 8.586, 6.039], [0.519, 1.625, 11.205], [4.397, 6.359, 8.916], [4.321, 5.8, 7.419], [5.672, 8.627, 12.352], [3.482, 0.433, 12.49], [8.815, 5.812, 10.137], [7.68, 3.672, 11.566], [8.745, 6.416, 13.89], [0.946, 1.65, 8.681], [9.346, 7.193, 9.459], [2.76, 8.645, 8.45], [5.901, 1.36, 9.931], [7.68, 5.26, 11.18], [8.089, 6.135, 5.813], [7.242, 4.876, 6.46], [7.2, 9.163, 12.3], [4.386, 1.966, 10.036], [4.571, 9.782, 12.414], [6.336, 0.711, 5.557], [5.26, 7.773, 11.045], [3.552, 5.738, 11.165], [6.229, 2.314, 7.596], [5.463, 7.829, 13.738], [8.437, 9.598, 17.532], [0.662, 1.818, 7.07], [0.393, 9.435, 6.463], [3.767, 2.085, 8.531], [6.037, 2.273, 5.999], [2.039, 2.406, 6.494], [8.977, 3.139, 8.268], [6.831, 1.205, 8.597], [0.683, 0.076, 11.635], [0.237, 0.528, 6.164], [6.647, 10.227, 7.976], [4.456, 2.57, 5.858], [3.451, 2.866, 7.114], [8.782, 8.803, 12.117], [1.895, 8.942, 6.022], [2.991, 4.224, 11.26], [9.952, 2.892, 6.985], [6.951, 3.549, 5.487], [3.434, 4.455, 7.396], [9.718, 8.455, 5.87], [8.378, 7.651, 6.405], [4.336, 3.362, 10.855], [1.864, 3.719, 10.197], [3.227, 8.516, 6.876], [9.762, 10.105, 12.225], [9.887, 5.279, 14.172], [1.862, 0.04, 12.82], [3.613, 6.975, 6.549], [7.912, 6.54, 15.267], [6.23, 5.477, 10.51], [6.135, 9.835, 6.479], [7.811, 6.08, 12.566], [0.512, 7.299, 9.315], [8.931, 8.319, 10.562], [0.296, 9.447, 8.076], [5.799, 5.492, 6.853], [4.369, 7.176, 14.71], [1.279, 9.575, 10.509], [1.507, 0.153, 22.983], [5.342, 8.907, 22.504], [2.481, 5.536, 18.463], [0.139, 0.156, 24.456], [1.285, 7.306, 20.784], [9.344, 1.902, 24.083], [1.506, 7.153, 22.982], [9.344, 8.901, 24.086], [0.717, 1.561, 18.516], [5.653, 3.522, 16.641], [8.372, 3.668, 16.261], [4.004, 6.665, 20.617], [5.387, 7.156, 24.462], [5.59, 5.382, 20.287], [8.199, 0.152, 24.511], [2.459, 5.392, 20.388], [2.619, 1.903, 22.699], [7.787, 1.698, 20.235], [1.434, 3.666, 20.858], [5.482, 6.233, 18.387], [0.14, 7.156, 24.456], [8.199, 3.653, 24.51], [4.091, 8.901, 24.087], [6.756, 7.153, 22.988], [3.438, 1.818, 16.327], [0.092, 5.408, 22.499], [2.441, 10.413, 18.828], [7.867, 1.903, 22.7], [10.306, 1.388, 15.744], [6.549, 0.31, 20.967], [6.814, 5.119, 16.258], [1.507, 3.653, 22.982], [10.148, 0.309, 17.368], [8.198, 7.152, 24.513], [5.387, 0.155, 24.46], [7.868, 5.404, 22.699], [3.94, 0.047, 20.336], [4.692, 1.903, 20.271], [7.87, 8.902, 22.7], [5.388, 3.655, 24.462], [4.091, 5.402, 24.088], [2.87, 5.169, 16.084], [0.578, 9.27, 18.898], [4.092, 1.902, 24.089], [3.726, 6.841, 17.409], [1.613, 3.23, 15.044], [0.092, 8.907, 22.499], [5.341, 5.408, 22.505], [6.244, 0.498, 16.308], [0.139, 3.654, 24.454], [2.946, 3.654, 24.51], [1.387, 0.05, 20.812], [4.043, 4.033, 20.302], [9.061, 3.783, 18.114], [6.568, 3.483, 20.744], [6.756, 0.152, 22.988], [1.593, 10.284, 16.868], [3.168, 1.919, 18.95], [6.107, 1.472, 18.847], [2.947, 0.152, 24.511], [10.084, 3.53, 15.129], [0.092, 1.908, 22.497], [2.62, 8.903, 22.696], [9.288, 3.189, 20.056], [9.343, 5.403, 24.084], [6.755, 3.653, 22.988], [5.34, 1.908, 22.504], [5.135, 2.123, 15.343], [9.243, 8.053, 20.178], [2.946, 7.152, 24.509], [0.365, 1.903, 20.441], [2.619, 5.403, 22.698], [7.66, 7.617, 18.764], [6.397, 1.776, 13.613], [2.301, 4.075, 12.708], [3.478, 8.037, 15.747], [3.415, 8.573, 18.552], [2.372, 3.455, 17.356], [9.33, 7.854, 13.326], [6.214, 9.273, 18.567], [6.913, 4.239, 14.275], [5.204, 6.335, 15.852], [0.257, 4.0, 17.238], [8.422, 1.572, 18.129], [0.22, 8.708, 20.496], [6.944, 0.193, 17.771], [9.03, 2.576, 13.698], [7.457, 3.039, 13.244], [2.935, 4.584, 14.362], [9.345, 0.538, 20.488], [8.008, 5.51, 18.127], [3.383, 6.221, 13.822], [6.661, 7.137, 20.686], [1.92, 0.979, 15.102], [4.914, 8.697, 20.317], [4.343, 3.77, 14.328]]}, "structure_after_r2SCAN": {"cell_angstrom": [10.5, 10.5, 30.0], "elements": "O O Si Si O O O O O Si O O O Si Si Si O O Si O Si O O Si O Si O Si O O O O O O O Si Si O Si O Si Si Si O O O Si Si O Si O O O O Si O O Si O O O O O O Si O O O O O Si O Hf O O O O Hf Hf Hf O O O O O Hf O Hf O Hf O O O O Hf Hf O O Hf O O O Hf Hf Hf O O O O Hf O O Hf O O Hf Hf O O O O O O O O Hf O Hf O O O O Hf O O O Hf Hf O Hf O O Hf O Lu O O O O Lu O O O O O O V V O V V O O O O Lu Lu O", "tags": "010111000101001111101011001110110110000000100001010000011011101101010011221212221111212121112222121211121222112221121122122111121112122122211212111111111111111111111111", "positions_angstrom": [[4.548, 9.423, 6.529], [9.892, 3.496, 9.557], [1.286, 8.733, 9.138], [0.718, 2.652, 9.94], [3.884, 1.204, 13.769], [3.469, 1.024, 10.948], [8.358, 1.677, 8.699], [8.595, 7.397, 7.992], [8.01, 4.345, 7.804], [4.928, 6.311, 10.42], [7.079, 8.586, 6.039], [0.592, 1.649, 11.204], [4.397, 6.359, 8.916], [4.321, 5.8, 7.419], [5.76, 8.62, 12.301], [3.553, 0.396, 12.433], [8.847, 5.804, 10.085], [7.758, 3.632, 11.466], [8.888, 6.391, 13.777], [0.946, 1.65, 8.681], [9.358, 7.197, 9.439], [2.76, 8.645, 8.45], [5.915, 1.365, 9.934], [7.727, 5.229, 11.118], [8.089, 6.135, 5.813], [7.242, 4.876, 6.46], [7.271, 9.199, 12.271], [4.404, 1.972, 10.018], [4.595, 9.713, 12.318], [6.336, 0.711, 5.557], [5.391, 7.737, 11.003], [3.599, 5.75, 11.157], [6.229, 2.314, 7.596], [5.592, 7.839, 13.699], [8.565, 9.576, 17.434], [0.662, 1.818, 7.07], [0.393, 9.435, 6.463], [3.767, 2.085, 8.531], [6.037, 2.273, 5.999], [2.039, 2.406, 6.494], [8.977, 3.139, 8.268], [6.831, 1.205, 8.597], [0.74, 0.097, 11.622], [0.237, 0.528, 6.164], [6.647, 10.227, 7.976], [4.456, 2.57, 5.858], [3.451, 2.866, 7.114], [8.843, 8.827, 12.067], [1.895, 8.942, 6.022], [3.022, 4.243, 11.229], [9.952, 2.892, 6.985], [6.951, 3.549, 5.487], [3.434, 4.455, 7.396], [9.718, 8.455, 5.87], [8.378, 7.651, 6.405], [4.352, 3.366, 10.834], [1.879, 3.753, 10.175], [3.227, 8.516, 6.876], [9.811, 10.134, 12.192], [10.05, 5.275, 14.047], [1.932, 0.038, 12.795], [3.613, 6.975, 6.549], [8.077, 6.51, 15.165], [6.262, 5.42, 10.475], [6.135, 9.835, 6.479], [7.903, 6.041, 12.5], [0.512, 7.299, 9.315], [8.947, 8.339, 10.52], [0.296, 9.447, 8.076], [5.799, 5.492, 6.853], [4.523, 7.153, 14.667], [1.31, 9.582, 10.501], [1.625, 0.156, 22.886], [5.46, 8.91, 22.407], [2.597, 5.543, 18.384], [0.256, 0.16, 24.359], [1.392, 7.321, 20.682], [9.462, 1.906, 23.986], [1.624, 7.156, 22.885], [9.462, 8.905, 23.989], [0.829, 1.582, 18.401], [5.836, 3.483, 16.538], [8.547, 3.624, 16.129], [4.122, 6.668, 20.555], [5.505, 7.159, 24.365], [5.712, 5.384, 20.217], [8.317, 0.156, 24.415], [2.584, 5.401, 20.304], [2.737, 1.906, 22.603], [7.914, 1.693, 20.113], [1.558, 3.671, 20.764], [5.608, 6.302, 18.356], [0.257, 7.159, 24.36], [8.316, 3.657, 24.413], [4.209, 8.905, 23.99], [6.873, 7.156, 22.891], [3.611, 1.806, 16.253], [0.209, 5.412, 22.402], [2.571, 10.408, 18.754], [7.985, 1.907, 22.603], [10.454, 1.378, 15.645], [6.672, 0.322, 20.867], [6.974, 5.076, 16.11], [1.624, 3.656, 22.886], [10.278, 0.295, 17.264], [8.316, 7.156, 24.416], [5.505, 0.158, 24.364], [7.986, 5.407, 22.602], [4.071, 0.05, 20.257], [4.823, 1.899, 20.178], [7.987, 8.906, 22.603], [5.505, 3.658, 24.365], [4.209, 5.406, 23.991], [3.076, 5.116, 16.031], [0.684, 9.289, 18.806], [4.21, 1.905, 23.992], [3.865, 6.838, 17.358], [1.779, 3.207, 15.005], [0.21, 8.911, 22.403], [5.459, 5.411, 22.408], [6.37, 0.457, 16.208], [0.256, 3.658, 24.358], [3.064, 3.657, 24.413], [1.501, 0.054, 20.715], [4.17, 4.043, 20.196], [9.204, 3.777, 17.983], [6.691, 3.479, 20.65], [6.874, 0.155, 22.892], [1.738, 10.278, 16.798], [3.28, 1.916, 18.881], [6.234, 1.445, 18.734], [3.065, 0.156, 24.414], [10.247, 3.523, 15.009], [0.209, 1.911, 22.401], [2.738, 8.907, 22.599], [9.415, 3.177, 19.928], [9.461, 5.406, 23.988], [6.873, 3.657, 22.891], [5.458, 1.912, 22.407], [5.292, 2.088, 15.249], [9.358, 8.051, 20.061], [3.064, 7.156, 24.413], [0.494, 1.918, 20.334], [2.737, 5.407, 22.601], [7.765, 7.591, 18.646], [6.562, 1.708, 13.537], [2.365, 4.079, 12.691], [3.603, 7.993, 15.694], [3.534, 8.568, 18.496], [2.492, 3.427, 17.286], [9.434, 7.843, 13.225], [6.332, 9.254, 18.468], [7.075, 4.182, 14.152], [5.379, 6.332, 15.801], [0.395, 4.04, 17.129], [8.543, 1.537, 18.014], [0.323, 8.723, 20.402], [7.075, 0.159, 17.671], [9.204, 2.573, 13.564], [7.609, 2.973, 13.13], [3.095, 4.562, 14.309], [9.472, 0.546, 20.402], [8.111, 5.475, 17.98], [3.556, 6.187, 13.772], [6.801, 7.138, 20.61], [2.072, 0.959, 15.041], [5.038, 8.687, 20.221], [4.499, 3.74, 14.22]]}, "run_times": ["melt and quench of 2 cells with the learned potential PET-MAD, 64 runs (168 atoms): 2,407 to 5,410 s each on 4 vCPUs (AMD EPYC, Intel Xeon).", "r²SCAN relaxation, 128 runs (168 atoms): 108 to 1,601 s each on 16 vCPUs (AMD EPYC, Intel Xeon).", "HSE06 single point, 4 runs (168 atoms): 664 to 1,218 s each on 16 vCPUs (AMD EPYC, Intel Xeon)."]}